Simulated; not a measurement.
{"fragment": "W(cyclo[CCHCHCHCH])", "formula": "WC5H4", "face": "W(110)", "about": "Part of a network of reactions for the thermal atomic layer deposition of W on itself. The slab was cut from the crystal at rev-vdW-DF2's lattice (a = 3.172 Å), and is 6.7 Å thick, with its lowest 50% of atoms held. In rev-vdW-DF2's tests of this slab with Cl, CO and an adatom, a finer k-mesh than the energies' moved an energy of adsorption by up to 0.04 eV (2.1%), a wider cell (where the site was the same) by 0.010 eV (0.5%), and more held layers by 0.02 eV (0.8%), where the percentages are of those energies' mean size.", "method": "Plane-wave PAW DFT. rev-vdW-DF2 made the structures and vibrations, from starts that learned potentials proposed, and r²SCAN+rVV10, optB88-vdW and RPBE are single points on those structures. optB88-vdW is close kin to rev-vdW-DF2, so their agreement shows little, and RPBE has no dispersion, so it binds large fragments too weakly. A star marks what is adsorbed. Each fragment is alone in its cell on a clean face, where a film that grows is crowded and rough. Energies are electronic, with no zero-point energy unless they say so. The slab is W64, with its lowest 32 atoms held, in a cell of 1.14 nm² by 25 Å, with a dipole correction. Its k-mesh is 3×3 for structures and 3×3 for energies, which are extrapolated from a Gaussian smearing of 0.2 eV. Each energy had a search for lower electronic states. rev-vdW-DF2's also tested for a magnet, and the other methods have spin only where it found one. Free molecules and solids were relaxed in rev-vdW-DF2 too, in cells and meshes of their own, and each method has one cutoff for them and the slab. Atoms count as bonded within 1.22 times the sum of their covalent radii plus 0.1 Å, and hollows of different stacking aren't told apart. Wavenumbers are with the slab held still, so by the reduced mass the stretch of a bond to one of its atoms is too low, by up to about half where that atom is much the lighter.", "search": "The learned potential PET-MAD relaxed 112 starts, which were made by docking it at random sites. It then tried 96 changes to the lowest. Another learned potential relaxed 144 more starts. DFT relaxed 6 of the proposed structures. Its state came from none of those searches' starts, but from a second search or a saddle's descent.", "known_errors": ["Against 9 binding energies of H, O and small molecules on Ru, Rh and Ir, derived from measurements, the mean absolute error was 0.33 eV (29% of the mean size) in rev-vdW-DF2, 0.49 (43%) in r²SCAN+rVV10, 0.33 (29%) in optB88-vdW and 0.29 (25%) in RPBE. In rev-vdW-DF2, all of them were too strong. RPBE's error is mostly that of NH₃ and two alkanes, which it binds too weakly or not at all. In rev-vdW-DF2, 7 differences between them of over 0.2 eV (0.61 on average) were 25% off, and 100% had the right sign. So rev-vdW-DF2 missed our pass mark (0.2 eV and 25%, with differences under 50% off and 85% right in sign). Trends between faces are barely tested. No measured case had a halogen, a precursor or a large ligand, or was on Mo or a compound.", "In all 26 whole reactions that were checked against tabulated enthalpies (of metal halides, carbonyls and RuO₄), all four methods put the way from the gaseous precursor to the film too far uphill, by a mean 1.6 to 1.9 eV a molecule (47% to 57% of the mean size). Their spread doesn't show this error, and how it's shared among the steps is unknown.", "A random 75 early fragments were searched again, about three times as hard and from another seed. In rev-vdW-DF2 that found a state over 0.1 eV lower (3% of a mean formation energy) in 6 of them, by at most 0.8 eV. The larger ones among them had had about 50 to 65 starts on PET-MAD, where later ones have 112."], "first_starts_that_became_something_else_on_PET-MAD": {"W(cyclo[CCCHCHCH])* + H*": 7, "WH(cyclo[CCCHCHCH])*": 3, "W(CHCHCHCH)C*": 1, "W(CHCHCHCHC)*": 1, "others": 1}, "formation_energy_eV": {"reaction": "W(solid) + 5 CH4(g) → W(cyclo[CCHCHCHCH])* + 8 H2(g)", "rev-vdW-DF2": 5.21, "r²SCAN+rVV10": 5.78, "optB88-vdW": 5.3, "RPBE": 6.9, "range": "1.69 eV, 29% of their mean size (0.57 eV without RPBE)", "signs": "agree"}, "in_rev-vdW-DF2": {"bonded": "W to 4 W; C to 1 W (×3); C to 2 W (×2)", "bonds_to_the_slab_Å": {"W1–W(s)": [2.5, 2.51, 2.71, 3.15], "C2–W(s)": [2.18], "C3–W(s)": [2.44, 2.52], "C5–W(s)": [2.34], "C7–W(s)": [2.26], "C9–W(s)": [2.48, 2.57]}, "own_bonds_Å": {"W1–C2": 2.1, "C2–C3": 1.49, "C3–C5": 1.48, "C5–C7": 1.5, "C2–C9": 1.48, "C7–C9": 1.47}, "bader_charge_e": -1.09, "bader_charges_e": {"W1": 0.24, "C2": -0.52, "C3": -0.26, "C5": -0.25, "C7": -0.23, "C9": -0.24}, "work_function_eV": {"clean": 5.02, "with_it": 4.27}, "d_band_centre_of_the_bonded_atoms_when_clean_eV": 0.0, "largest_move_of_a_slab_atom_Å": 0.1, "wavenumbers_cm-1": "71 83 104 172 225 236 238 271 405 536 601 704 745 761 780 844 862 908 920 953 1009 1086 1173 1186 1247 1257 2991 3031 3047 3063", "poses_and_their_eV_above_it_on_the_structures_mesh": [["W to 4 W; C to 1 W (×3); C to 2 W (×2)", 0.0], ["W to 4 W; C to 2 W (×2); C to 1 W (×3)", 0.14], ["W to 4 W; C to 3 W; C to 1 W (×2)", 0.23], ["W to 4 W; C to 1 W", 0.27], ["W to 4 W; C to 2 W", 0.35], ["W to 4 W; C to 2 W (×2); H to 1 W", 0.54]], "structure_Å": "W1 0.00 0.00 1.96; C2 1.73 -1.16 2.27; C3 1.86 -2.63 2.12; H4 1.08 -3.28 2.51; C5 3.29 -3.04 2.16; H6 3.58 -3.87 2.81; C7 4.09 -1.77 2.18; H8 4.96 -1.70 2.83; C9 3.12 -0.67 2.12; H10 3.38 0.34 2.46; W(s) 1.61 -1.14 0.10; W(s) 0.69 1.46 0.05; W(s) -1.15 -1.15 0.05; W(s) -2.05 1.45 0.06; W(s) 2.54 -3.73 0.05; W(s) 4.38 -1.12 0.04"}, "notes_on_the_results": {"doubts": ["It has a ring that lies on the slab, and holds its W by only one carbon, so it's well on the way to splitting."]}, "run_times": ["a search for a fragment's poses with the learned potential PET-MAD (74 atoms): 715 s on 16 vCPUs (Intel Xeon).", "relaxations with a learned potential, and not DFT (74 atoms): 25 s on one shared H100.", "rev-vdW-DF2 relaxation of a slab, 7 runs (64 to 74 atoms): 78 to 579 s each on 16 vCPUs (AMD EPYC, Intel Xeon).", "rev-vdW-DF2 single point on a slab, with a search for lower electronic states, 3 runs (64 to 74 atoms): 122 to 322 s each on 16 vCPUs (AMD EPYC, Intel Xeon).", "r²SCAN+rVV10 single point on a slab, with a search for lower electronic states, 2 runs (64 to 74 atoms): 133 to 151 s each on 16 vCPUs (AMD EPYC).", "optB88-vdW single point on a slab, with a search for lower electronic states, 2 runs (64 to 74 atoms): 45 to 54 s each on 16 vCPUs (AMD EPYC).", "RPBE single point on a slab, with a search for lower electronic states, 2 runs (64 to 74 atoms): 29 to 154 s each on 16 vCPUs (AMD EPYC, Intel Xeon).", "rev-vdW-DF2 force constants of an adsorbate by finite differences in the DFT code, 2 runs (74 atoms): 1,699 to 3,049 s each on 16 vCPUs (Intel Xeon)."]}